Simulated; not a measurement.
{"material": "amorphous Al₅₈Si₂₈Ca₁₄ oxide", "nominal_atomic_percent": {"Al": 22.57, "Ca": 5.45, "O": 61.09, "Si": 10.89}, "how_its_cells_were_made": "The learned potential PET-MAD-S 1.6 cooled 6 melts of about 101 atoms (starting temperature 3500 to 4300 K) at 77 to 94 K/ps, with its pressure corrected to DFT's, to 45% of their starting temperature, and then to 300 K in a few ps. VASP, in r²SCAN+rVV10 without spin, then relaxed each glass's atoms and volume at 0 K. Springs kept the hot anions from pairing. So fast a quench leaves more disorder than a real glass has, and the composition may really crystallise or unmix.", "cell": "Number 6 of 6. One cell's values scatter about the glass's.", "atoms_in_the_cell": {"Al": 22, "Ca": 6, "O": 61, "Si": 11}, "structure": {"method": "A learned potential's quench, last relaxed in r²SCAN+rVV10 by our DFT code.", "cubic_cell_side_angstrom": 10.809, "positions_angstrom": {"Al": [[4.42, 0.12, 8.76], [7.78, 8.82, 3.63], [6.71, 0.14, 1.85], [8.71, 1.78, 7.39], [2.38, 2.08, 4.5], [2.12, 5.38, 10.8], [3.73, 5.91, 2.58], [5.94, 2.66, 8.55], [2.18, 0.77, 7.06], [2.99, 8.7, 2.19], [10.24, 8.32, 2.05], [10.19, 7.45, 7.83], [6.53, 8.94, 8.72], [3.71, 0.59, 0.97], [5.21, 3.36, 3.35], [1.88, 8.26, 6.53], [8.72, 1.49, 10.19], [2.16, 3.24, 2.09], [6.22, 6.03, 4.37], [10.65, 4.18, 3.48], [3.06, 2.51, 9.96], [0.81, 3.16, 8.67]], "Ca": [[6.47, 7.35, 1.1], [5.86, 0.66, 5.62], [10.36, 1.22, 4.59], [2.77, 8.51, 9.48], [9.27, 6.61, 4.94], [7.65, 5.77, 8.49]], "O": [[9.96, 3.05, 7.53], [1.05, 4.57, 7.61], [2.64, 6.17, 3.87], [10.38, 2.49, 9.98], [4.62, 3.61, 9.49], [9.2, 3.18, 3.34], [7.32, 7.12, 3.65], [2.83, 4.81, 1.52], [4.12, 7.4, 1.79], [9.36, 0.31, 6.56], [1.19, 3.08, 3.6], [3.55, 0.75, 5.33], [7.52, 9.78, 5.1], [9.51, 8.66, 3.58], [2.08, 1.95, 8.49], [2.92, 10.39, 8.1], [2.61, 2.03, 0.89], [1.34, 1.85, 5.95], [4.59, 5.6, 7.81], [5.02, 9.42, 9.37], [10.35, 4.4, 5.23], [6.23, 7.52, 7.73], [4.23, 1.14, 10.15], [5.09, 0.68, 2.01], [5.15, 6.74, 5.46], [5.23, 1.31, 7.72], [7.19, 10.12, 7.59], [0.89, 7.42, 5.3], [3.38, 9.25, 3.81], [2.94, 9.82, 0.87], [7.36, 4.94, 5.2], [8.73, 2.66, 0.88], [9.35, 6.99, 1.24], [7.6, 8.73, 10.12], [9.46, 7.16, 9.38], [3.46, 6.15, 10.02], [0.83, 6.54, 10.79], [3.55, 2.84, 3.31], [6.09, 5.77, 10.1], [9.36, 0.01, 9.45], [3.51, 7.89, 7.11], [6.91, 9.28, 2.21], [0.31, 3.85, 1.52], [7.88, 1.0, 2.91], [9.51, 4.89, 10.47], [9.13, 8.39, 6.75], [7.79, 2.26, 5.97], [9.62, 5.84, 7.16], [9.83, 9.51, 0.85], [0.0, 5.95, 3.3], [1.72, 9.92, 5.88], [7.68, 2.12, 8.89], [5.6, 2.98, 5.03], [6.54, 3.92, 7.46], [1.23, 8.07, 2.56], [7.67, 0.31, 0.34], [1.83, 3.87, 10.01], [5.2, 5.16, 3.2], [6.62, 3.2, 2.33], [1.69, 0.55, 3.64], [0.97, 8.04, 7.99]], "Si": [[4.84, 6.98, 6.99], [10.07, 3.54, 0.37], [8.37, 9.8, 6.51], [6.84, 3.58, 5.9], [10.03, 6.45, 10.71], [8.05, 2.54, 2.46], [2.6, 10.4, 4.58], [4.71, 5.31, 9.4], [10.5, 4.48, 6.79], [1.23, 6.89, 3.8], [8.68, 9.86, 10.59]]}}, "density": {"method": "The volume that VASP's r²SCAN+rVV10 gave after the learned potential's quench.", "known_error": "It was 4% from the measured density (root mean square) in 45 oxide glasses and dense films.", "g_per_cm3": 2.79}, "thermal_conductivity": {"method": "Calculated by the harmonic theory of Allen and Feldman, in r²SCAN+rVV10 without spin, by our plane-wave PAW DFT code. That relaxed the cell's atoms again at its volume, to 0.003 eV/Å, and found its force constants by perturbation theory, at 500 eV and Γ. They were interpolated to 4×4×4 wavevectors, with the long-ranged forces of the Born charges. A mode's diffusivity sums its couplings to the others by the heat flux, and we gave that sum's delta function a Gaussian's standard deviation of 1.4 meV, which is four spacings of the lower half of the modes. The modes have Bose–Einstein statistics, and the structure is frozen at every temperature. Anharmonicity, the long free paths of sound waves, any electrons' heat and a film's interfaces are left out.", "known_error": "It usually reads low, and it failed its check on films. For about 55 bulk oxide glasses at room temperature, it gave a median 0.8 of the measured value, and 0.65 to 1.1 for eight in ten. About a quarter of those were measured as diffusivities, which we multiplied by our own heat capacities. For 19 oxide and nitride films the median was 0.8 too, but that range was 0.5 to 1.6, and it predicted the changes between one laboratory's films no better than assuming none. In–Zn and In–Ga–Zn oxides read 0.45 to 0.75, and no oxide of Hf or Zr could be checked. Other temperatures are nearly unchecked, and the cold values can be much lower still, as Si₃N₄'s was at 100 K.", "at_300_k_w_per_m_k": 1.06, "along_x_y_and_z_at_300_k_w_per_m_k": [0.97, 1.13, 1.09], "by_temperature_w_per_m_k": {"100 K": 0.481, "150 K": 0.706, "200 K": 0.866, "250 K": 0.98, "300 K": 1.06, "400 K": 1.17, "500 K": 1.24, "600 K": 1.28}}, "dielectric_response": {"method": "Perturbation theory in r²SCAN+rVV10 by our DFT code, on a shifted 2×2×2 mesh, with the ions' part from the harmonic modes at Γ. One soft mode can dominate that part in a cell.", "known_error": "These weren't themselves checked against measurements. In 356 oxide cells both constants were a median 2% above those of a method in VASP, whose static constant erred by about 25% against measured oxides. That one was 1.6 to 1.8 times too high for five of nine films with much La or Zr, and only 0.4 to 0.6 of the four highest measured constants, those of Nb₂O₅, SrTa₂O₆, LaLuO₃ and a bismuth borate.", "electronic_dielectric_constant": 2.59, "static_dielectric_constant": 7.2, "mean_born_charges_e": {"Al": 2.67, "Ca": 2.4, "O": -1.74, "Si": 3.0}}, "run_times": ["r²SCAN+rVV10 relaxation, perturbation theory with a field and Allen–Feldman sums in our DFT code (100 atoms): 375 s on 16 vCPUs (AMD EPYC)."]}